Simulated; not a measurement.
{"formula": "Ca2ScPt4Ga3", "space_group": "P-4m2", "property": "orbital make-up of the electronic states", "method": {"name": "r²SCAN, with Löwdin's projections of the states", "program": "our DFT code", "known_error": "In our tests on 61 crystals, our DFT code and VASP agreed within 0.05 eV on a centre and 1 point on a share nine times in ten, but another choice of orbitals often changes a share by 10 to 60% of itself, and typically moves a centre by 0.1 eV, or by 0.3 for an early metal's d and 0.7 for a metal's p."}, "notes": ["Our DFT code projects the states on free atoms' orbitals, made orthogonal by Löwdin's method, and our own script averages over energy, so counts and shares are approximate.", "A shell's centre is the mean energy of the middle 80% of its filled states, over all its element's atoms, and its marks are the means around their 10% and 90% points. Its count includes its share of the bonds, so a formally empty shell has one too.", "Energies are from the Fermi level, and states are counted down to −12 eV, or −17 for Sc 3d, Ga 4s and Ga 4p. A shell may have gaps between its marks, so its centre is a mean and needn't be a level. Weight in a distant band can pull a mark far out, and the centre too.", "Densities of states are of both spins, and are converged to about 5%, except beside narrow peaks and in dips. Those at the Fermi level are averaged over about 0.1 eV, so beside a steep edge they take in its tail.", "The rest of the states lies in shells that aren't named, such as most elements' outer s, or in no orbital, as between the atoms. Most metals' empty p shells aren't projected on, so their neighbours' counts and shares take in part of that weight.", "The empty d shell of Ca is projected on for the shares, and not for the counts.", "The d shells of Ca and Sc are wide enough to take in part of the neighbours' states, so their weight in the filled states and at the Fermi level can be too high.", "These states are calculated without spin–orbit coupling, which would split Pt 5d."], "structure": {"cell": {"a": 4.139, "c": 11.218}, "sites": [["Ca", "2g", 0, 0.5, 0.2637], ["Sc", "1a", 0, 0, 0], ["Pt", "1c", 0.5, 0.5, 0.5], ["Pt", "1d", 0, 0, 0.5], ["Pt", "2g", 0, 0.5, 0.8523], ["Ga", "1b", 0.5, 0.5, 0], ["Ga", "2g", 0, 0.5, 0.6293]], "relaxed_in": "r²SCAN", "starting_structure": "a calculated one from the Alexandria database"}, "values": {"filled_shells": {"Sc 3d": {"electrons_per_atom": 1.8, "centre_eV": -2.75, "lower_mark_eV": -5.4, "upper_mark_eV": -0.3}, "Pt 5d": {"electrons_per_atom": 9.1, "centre_eV": -3.74, "lower_mark_eV": -5.3, "upper_mark_eV": -2.4}, "Ga 4s": {"electrons_per_atom": 1.4, "centre_eV": -6.92, "lower_mark_eV": -8.9, "upper_mark_eV": -1.7}, "Ga 4p": {"electrons_per_atom": 2.5, "centre_eV": -3.36, "lower_mark_eV": -5.9, "upper_mark_eV": -0.6}}, "states_at_the_fermi_level_per_eV_per_atom": 0.4, "mean_states_per_eV_per_atom_in_ranges_from_the_fermi_level": {"−1.5 to 0 eV": 0.35, "−0.3 to 0 eV": 0.4, "0 to 0.3 eV": 0.44, "0 to 1.5 eV": 0.55}, "shares_at_the_fermi_level_percent": {"Ga 4p": 32, "Pt 5d": 18, "Ca 3d": 16, "Sc 3d": 16, "Ga 4s": 4, "the rest": 15}, "states_at_the_fermi_level_per_eV_per_atom_of_its_element": {"Ca 3d": 0.33, "Sc 3d": 0.63, "Pt 5d": 0.18, "Ga 4s": 0.052, "Ga 4p": 0.43}}, "ground_state": {"method": "r²SCAN", "program": "our DFT code", "energy_above_hull_meV_per_atom": 31, "magnetic_order": "none"}, "notes_on_the_results": {"notes": ["Within 1.5 eV of the Fermi level the density of states, per eV and atom and averaged over about 0.1 eV, is highest (0.67) at +0.45 eV. Within 1.5 eV of the Fermi level it is lowest (0.21) at −1.40 eV."]}, "run_times": {"this_property": ["Our DFT code, r²SCAN single point with density of states, 2 runs (10 atoms, 324 k-points, 1,536-point k-mesh for the density of states): 36 s each on 16 vCPUs (AMD EPYC).", "Of these, the runs added for the analysis of the shells (methods run: r²SCAN) used 9.6 vCPU-minutes.", "Of these, the runs added for the analysis of the Fermi level (methods run: r²SCAN) used 9.6 vCPU-minutes.", "A calculation may also rest on runs that weren't added for it."]}}